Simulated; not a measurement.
{"formula": "MgZnTeSe", "space_group": "R3m", "property": "point defect", "of": {"defect": "Se vacancy"}, "method": {"name": "HSE06 supercell at one k-point, with the atoms held where r²SCAN+rVV10 left them after a search in PBEsol, and corrected for its size", "program": "VASP 6.6.1, with our DFT code for the band gap and the permittivities, and pydefect 0.10.1 for the correction", "known_error": "Seven anion vacancies' levels were 0.5 eV from measured ones on average."}, "notes": ["Charges from +2 to −2 were calculated, in a supercell of 48 atoms whose images lie 11.3 Å apart. There, at one mean-value k-point, away from Γ, VASP relaxed 14 defect structures with PBEsol, and then, with r²SCAN+rVV10, the best at each charge that the defect held. A relaxation stops, often at its first step in the second functional, once it is predicted to gain under 4 meV more in the first or 8 meV in the second, and that gain is counted. One that runs out of steps may have up to 50 meV left. The size correction (after Kumagai and Oba) uses a static permittivity of 8.4.", "Only the nearest neighbours are listed, so longer bonds may be left out.", "The remaining notes are on the crystal's structure and ground state.", "The gap in r²SCAN+rVV10 is typically 20 to 30% too narrow, by our tests.", "With spin–orbit coupling a gap in r²SCAN+rVV10 is usually too narrow, so it needn't be nearer the real one than the gap without."], "caution": "Some of these results are doubtful; see the notes after them.", "values": {"host_band_gap_eV": 2.54, "stable_charges": [2, 0, -1], "transition_levels": [{"charges": "+2/0", "above_valence_band_eV": 0.86, "below_conduction_band_eV": 1.68}, {"charges": "0/-1", "above_valence_band_eV": 2.31, "below_conduction_band_eV": 0.22}]}, "structure": {"cell": {"a": 4.263, "c": 20.817}, "sites": [["Mg", "3a", 0, 0, 0], ["Zn", "3a", 0, 0, 0.4881], ["Te", "3a", 0, 0, 0.8654], ["Se", "3a", 0, 0, 0.37]], "relaxed_in": "r²SCAN+rVV10", "starting_structure": "a calculated one, made by putting other elements into a structure from the Materials Project or the Crystallography Open Database and relaxing it with the learned potential PET-OMat"}, "ground_state": {"method": "r²SCAN+rVV10", "program": "our DFT code", "energy_above_hull_meV_per_atom": 38, "magnetic_order": "none"}, "notes_on_the_results": {"notes": ["VASP then ran HSE06 on five of the defect's structures and on the perfect cell, with the atoms held. Those are the states that were stable in r²SCAN or might become so, and the hybrid hasn't tested any other charge. The valence-band top is the perfect cell's highest level, moved by r²SCAN's step from its k-point to the true top, and the gap of 2.5 eV is HSE06's by our DFT code. These values leave out spin–orbit coupling, which narrows the ground state's gap by 0.25 eV.", "As the Fermi level rises through the gap, the defect's charge goes from +2 to 0, then −1. (+2/0) lies 0.86 eV above the valence-band top and 1.68 eV below the conduction-band bottom. It takes more than one electron at once (negative U), and there the charge +1 lies 0.32 eV higher. (0/−1) lies 2.31 eV above the valence-band top and 0.22 eV below the conduction-band bottom.", "Counting from the valence-band top, the study from r²SCAN+rVV10's energies, in the same gap, has (+2/0) at 0.71 eV; (0/−1) at 2.21 eV.", "At a charge of +2, its nearest Zn (at first 2.46 Å away) moves about 0.7 Å outwards, and its 3 nearest Mg (at first 2.58 Å away) move about 0.65 Å outwards. At a charge of 0, its nearest Zn (at first 2.46 Å away) moves about 0.75 Å inwards, and its 3 nearest Mg (at first 2.58 Å away) move about 0.25 Å inwards. At a charge of −1, with one unpaired electron and 56% of the atoms' spin on one Zn and three Mg, one Zn atom nearby moves 1.0 Å towards the site, and then has 3 Te at 2.82 to 3.03 Å and 3 Mg at 2.84 to 3.16 Å.", "HSE06 often makes so wide a gap too narrow, by a few tenths of an eV or, in the widest, by over 2 eV, so levels may lie further from one edge or both than is given, and one just inside the true gap may be missed."]}, "run_times": {"this_property": ["Our DFT code, r²SCAN single point, 2 runs (4 atoms): 8 s (108 k-points) and 24 s (392 k-points) on 4 vCPUs.", "Our DFT code, r²SCAN single point with band energies, 2 runs (4 atoms, 108 k-points): 4 s (bands at 3 k-points) and 12 s (bands at 68 k-points) on 4 vCPUs (Intel Xeon).", "Our DFT code, HSE06 single point (4 atoms, 108 k-points): 14 s on 16 vCPUs (AMD EPYC).", "Our DFT code, r²SCAN single point with band energies (4 atoms, 196 k-points, bands at 4 k-points): 7 s on 4 vCPUs (AMD EPYC).", "Our DFT code, r²SCAN DFPT Γ-point phonons, permittivity and Born charges with their ground state (4 atoms, 196 k-points, further k-points of its own for the field's response): 57 s on 4 vCPUs (AMD EPYC).", "pydefect, finite-size charge corrections, 18 runs: 2 to 3 s each on 4 vCPUs (AMD EPYC), summing to 39 s.", "Its runs, timed or not, include those on the perfect crystal, and the semilocal search for the defect's structures."]}}